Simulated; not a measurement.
{"formula": "LaSb3O9", "space_group": "Cmcm", "property": "point defect", "of": {"defect": "W on Sb's site", "site": ["Sb", "8f", 0, 0.3783, 0.5917]}, "method": {"name": "r²SCAN supercell at one k-point, searched from several starting structures in PBEsol, relaxed in VASP, given its energies by single points in our DFT code, corrected for its size, and set against HSE06's band edges", "program": "VASP 6.6.1 for the supercells' structures, with our DFT code for their energies, our DFT code for the band edges and the permittivity, and pydefect 0.10.1 for the correction", "known_error": "Twenty donors' levels were 0.15 eV from measured ones on average, but the seven deeper than 0.1 eV were 0.4 off and the worst 1.4; formation energies were 0.5 eV off for Schottky and Frenkel pairs, nearly all in halides, and a like calculation of neutral oxygen vacancies was 0.8 eV off. All those tests but the oxygen vacancies' had VASP's energies for the supercells, and not our DFT code's. The cells weren't relaxed again in our DFT code, which would usually change the energies only slightly. A capture's relaxation and emission peak are more sensitive to that."}, "notes": ["Charges from +1 to −1 were calculated, in a supercell of 104 atoms whose images lie 11.0 Å apart. There, at one mean-value k-point, away from Γ, VASP relaxed twelve defect structures with PBEsol, and then, with r²SCAN, the best at each charge that the defect held. A relaxation stops, often at its first step in the second functional, once it is predicted to gain under 4 meV more in the first or 8 meV in the second, and that gain is counted. One that runs out of steps may have up to 50 meV left. The size correction (after Kumagai and Oba) uses a static permittivity of 12.7 to 19.9 by axis. Of two sites it is on the one that is lowest at a charge of +1, by 0.32 eV in PBEsol. Its other charges were started only there, and on another site its levels may differ.", "Spin–orbit coupling is left out, though it is strong in the 5d shell of W, so any level or spin that involves that shell is less sure.", "The remaining notes are on the crystal's structure and ground state.", "The gap in r²SCAN is typically 20 to 30% too narrow, by our tests."], "caution": "Some of these results are doubtful; see the notes after them.", "structure": {"cell": {"a": 6.556, "b": 8.894, "c": 11.816}, "sites": [["La", "4c", 0, 0.2552, 0.25], ["Sb", "4a", 0, 0, 0], ["Sb", "8f", 0, 0.3783, 0.5917], ["O", "4c", 0, 0.5607, 0.25], ["O", "8f", 0, 0.1638, 0.6151], ["O", "8f", 0, 0.3961, 0.074], ["O", "16h", 0.196, 0.112, 0.0984]], "relaxed_in": "r²SCAN", "starting_structure": "a measured one from the Crystallography Open Database"}, "values": {"host_band_gap_eV": 3.51, "stable_charges": [1, 0], "further_charges_may_be_stable": true, "transition_levels": [{"charges": "+1/0", "above_valence_band_eV": 3.16, "below_conduction_band_eV": 0.35, "kind": "electron localised at the defect"}], "formation_energy_with_fermi_level_at_valence_band_top_eV": {"+1": -2.19, "0": 0.97, "-1": 4.95}, "formation_energy_with_fermi_level_in_mid_gap_eV": -0.43, "growth_for_these_energies": {"favours_the_defect": "most", "chemical_potentials_from_elements_at_0_K_eV": {"W": -5.08, "Sb": -1.75}, "in_equilibrium_with": ["solid WO₃ from the Materials Project", "solid LaSb₅O₁₂ from the Materials Project", "solid La₂W₃O₁₂ from the Materials Project"]}, "unpaired_electrons": {"+1": 0, "0": 1}, "capture_of_a_carrier": {"charge_before": 0, "captures": "hole", "zero_phonon_line_eV": 3.16, "relaxation_energy_eV": 0.88, "mean_phonon_energy_meV": 82, "huang_rhys_factor": 10.8, "classical_barrier_to_nonradiative_capture_eV": 1.47, "emission_peak_if_radiative_eV": 2.28, "emission_width_at_300_K_eV": 0.66}}, "ground_state": {"method": "r²SCAN", "program": "our DFT code", "energy_above_hull_meV_per_atom": 0, "magnetic_order": "none"}, "notes_on_the_results": {"notes": ["Aligned by the mean electrostatic potential, HSE06's valence-band top lies 0.87 eV below r²SCAN's, and its conduction-band bottom 0.28 eV above r²SCAN's, whose gap is 2.37 eV with the supercell's settings. These values leave out spin–orbit coupling, which hardly changes the ground state's gap. Unless it is said below, a deep level stays put while those edges move, so its depth changes by that edge's shift.", "The formation energies and levels are from single points in our DFT code with r²SCAN, at the same k-point, on the structures that VASP relaxed: the perfect cell's and the defect's at charges of +1 and −1, and also as the trapped electron distorts it. The elements' energies are our DFT code's too, as the chemical potentials are. The structures, the spins, the orbitals that decide which states count and the relaxation that follows a capture are VASP's. So are r²SCAN's own gap and band edges above, and the energy by which the perfect crystal traps a carrier, which therefore compares only roughly with the energies here.", "At the level (+1/0) the electron is localised on a single W (one with 6 O neighbours). Its energy is taken from the orbital that it fills, in the distorted cell with that orbital empty, since r²SCAN would spread it out, and moves with the conduction-band bottom from r²SCAN to HSE06. It isn't known whether the defect can turn negative, since no starting structure put a second electron into the first one's distortion.", "At a charge of +1, it has 6 O at 1.82 to 2.03 Å, where Sb had 6 O at 1.93 to 2.02 Å. At a charge of 0 the defect has the localised electron. 67% of its orbital is on one W, with 6% on one O nearby. The W's 6 bonds to O, of 1.82 to 2.03 Å, change by between −0.01 and +0.10 Å.", "At a charge of −1 it or the atoms near it can rearrange, but the best such structure that was found misses being stable by 0.46 eV where it comes nearest: it has 6 O at 1.76 to 2.09 Å, where Sb had 6 O at 1.93 to 2.02 Å.", "At a charge of 0 the defect can capture a hole from the valence-band top, which frees 3.16 eV. The atoms then move, by 2.4 amu^½ Å in mass-weighted distance, and give 0.88 eV to phonons, so the emission peaks at 2.28 eV. Of that relaxation, 0.34 eV is the correction for the cell's size, mostly for the ions' polarisation beyond it. The motion and its forces are only those within the cell. By the forces that set off that motion, the phonons' mean energy is 82 meV, and so the Huang–Rhys factor is 11. That makes the band 0.63 eV wide at half its height in the cold, and 0.66 eV at 300 K. The two states' parabolas cross 1.5 eV up, which is the classical barrier to capture without light. Any error in HSE06's gap passes into these energies. Stiff modes rule the phonons' mean energy, so the Huang–Rhys factor is a lower bound. This isn't the light of a transition within W's own d or f shells, which wasn't calculated. The hole is taken from its band's edge, though by this method it first traps itself in this crystal, by 0.43 eV, which would lower the zero-phonon line by as much. In our tests in GaN, this method's emission peaks were 0.15 to 0.9 eV too low.", "Where W has a partly filled d or f shell, its levels are less sure, since r²SCAN misplaces such a shell. At a charge of −1 the extra electrons spread widely from each of the search's usual starting structures that settled in PBEsol, whose conduction band lies too low. So four distorted starting structures were relaxed again at a k-point where that band lies 0.86 eV higher. The lowest structure that kept those electrons localised was relaxed in r²SCAN at the usual k-point, and kept them there too.", "O₂ is taken as no richer than at 1000 K and 1 bar, and all else is at 0 K. With the Fermi level less than 2.19 eV above the valence-band top its energy is below zero, so it would form until it had pushed the Fermi level back.", "Only the nearest neighbours are listed, so longer bonds may be left out. HSE06 often makes so wide a gap too narrow, by a few tenths of an eV or, in the widest, by over 2 eV, so levels may lie further from one edge or both than is given, and one just inside the true gap may be missed. The edges' error also passes into the formation energies of charged states, and of those with a shallow or localised carrier.", "The remaining notes are on the crystal's structure and ground state.", "The crystal's relaxation began in space group P2_1/m with 26 atoms in the primitive cell, and ended within 0.03 Å of the higher symmetry of space group Cmcm."]}, "run_times": {"this_property": ["Our DFT code, r²SCAN single point, 5 runs: from 29 s (26 atoms, 24 k-points) to 2.6 min (104 atoms, 1 k-point, charged cell) on 4 vCPUs (Intel Xeon), summing to 5.7 min.", "Our DFT code, r²SCAN single point (26 atoms, 120 k-points): 14 s on 16 vCPUs (AMD EPYC).", "Our DFT code, HSE06 single point (26 atoms, 24 k-points): 1.8 min on 16 vCPUs (AMD EPYC).", "Our DFT code, r²SCAN single point with band energies (26 atoms, 72 k-points, bands at 4 k-points): 9 s on 16 vCPUs (AMD EPYC).", "Our DFT code, r²SCAN single point with band energies (26 atoms, 72 k-points, bands at 14 k-points): 52 s on 4 vCPUs (Intel Xeon).", "Our DFT code, r²SCAN DFPT Γ-point phonons, permittivity and Born charges with their ground state (26 atoms, 48 k-points, further k-points of its own for the field's response): 2.1 min on 16 vCPUs (AMD EPYC).", "pydefect, finite-size charge corrections, 20 runs: 2 to 6 s each on 4 vCPUs, summing to 49 s.", "Its runs, timed or not, include those on the perfect crystal, and any on an element, but not those behind its hull of competing phases."]}}